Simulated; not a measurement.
{"formula": "Bi2Se3", "space_group": "R-3m", "property": "point defect", "of": {"defect": "interstitial H"}, "method": {"name": "r²SCAN+rVV10 supercell at one k-point, searched from several starting structures in PBEsol, corrected for its size, and set against HSE06's band edges, with the energies of the states that are stable or nearly so from a larger supercell of 95 atoms", "program": "VASP 6.6.1, with our DFT code for the band edges and the permittivity, and pydefect 0.10.1 for the correction", "known_error": "Hydrogen's levels were 0.07 eV from measured ones on average in eight semiconductors; formation energies were 0.5 eV off for Schottky and Frenkel pairs, nearly all in halides, and a like calculation of neutral oxygen vacancies was 0.8 eV off; those tests had no larger supercell."}, "notes": ["Charges from +1 to −1 were calculated, in a supercell of 50 atoms whose images lie 11.0 Å apart. There, at one mean-value k-point, away from Γ, VASP relaxed 22 defect structures with PBEsol, and then, with r²SCAN+rVV10, the best at each charge that the defect held. A relaxation stops, often at its first step in the second functional, once it is predicted to gain under 4 meV more in the first or 8 meV in the second, and that gain is counted. One that runs out of steps may have up to 50 meV left. The size correction (after Kumagai and Oba) uses a static permittivity of 14 to 81 by axis.", "H₂ is taken as no richer than at 1000 K and 1 bar, and all else is at 0 K.", "Only its likeliest places were calculated, so a lower one may have been missed. Only the nearest neighbours are listed, so longer bonds may be left out.", "The remaining notes are on the crystal's structure and ground state.", "Without spin–orbit coupling, the gap in r²SCAN+rVV10 of a compound of Pb, Bi or Po can be far wider than the real one, as it is in PbTe and Bi₂Te₃.", "With spin–orbit coupling a gap in r²SCAN+rVV10 is usually too narrow, so it needn't be nearer the real one than the gap without."], "structure": {"cell": {"a": 4.144, "c": 29.345}, "sites": [["Bi", "6c", 0, 0, 0.3992], ["Se", "3a", 0, 0, 0], ["Se", "6c", 0, 0, 0.2145]], "relaxed_in": "r²SCAN+rVV10", "starting_structure": "a measured one from the Crystallography Open Database"}, "values": {"host_band_gap_eV": 0.82, "stable_charges": [1, 0], "transition_levels": [{"charges": "+1/0", "above_valence_band_eV": 0.82, "below_conduction_band_eV": 0.0, "kind": "shallow donor"}], "formation_energy_with_fermi_level_at_valence_band_top_eV": {"+1": 0.71, "0": 1.53, "-1": 2.46}, "formation_energy_with_fermi_level_in_mid_gap_eV": 1.12, "growth_for_these_energies": {"favours_the_defect": "most", "chemical_potentials_from_elements_at_0_K_eV": {"H": -0.71}, "in_equilibrium_with": ["H₂ gas at 1000 K and 1 bar"]}}, "ground_state": {"method": "r²SCAN+rVV10", "program": "our DFT code", "energy_above_hull_meV_per_atom": 0, "magnetic_order": "none"}, "notes_on_the_results": {"notes": ["Aligned by the mean electrostatic potential, HSE06's valence-band top lies 0.16 eV below r²SCAN+rVV10's, and its conduction-band bottom 0.06 eV above r²SCAN+rVV10's, whose gap is 0.61 eV with the supercell's settings. Spin–orbit coupling is left out, and may narrow that gap by up to about 1 eV. Unless it is said below, a deep level stays put while those edges move, so its depth changes by that edge's shift.", "With r²SCAN+rVV10, VASP also relaxed the states that are stable or nearly so in a larger supercell, of 95 atoms whose images lie 14.3 Å apart, and corrected them likewise. That changed their energies by +0.02 eV at +1 and −0.06 eV at −1. The results include those changes, while the structures and any other state's energy are the first cell's. Counting from the valence-band top, the first cell alone gave (+1/0) shallow, under 0.01 eV from the conduction-band bottom by a hydrogen-like model.", "The level (+1/0) is shallow: no deeper state of its electron was found by a search that began in PBEsol, and a hydrogen-like model with a calculated band mass of 0.17 free-electron masses binds it by under 0.01 eV. No negative state was found to be stable in the gap (though the crossing (+1/−1) lies only 0.06 eV inside the conduction band).", "At a charge of +1, it has 1 Se at 1.54 Å.", "At a charge of −1 it or the atoms near it can rearrange, but the best such structure that was found misses being stable by 0.11 eV where it comes nearest: it has 1 Bi at 1.82 Å, and one Bi atom has moved 1.0 Å towards it."]}, "run_times": {"this_property": ["Our DFT code, r²SCAN single point, 2 runs (5 atoms): 5 s (100 k-points) and 8 s (338 k-points) on 4 vCPUs (AMD EPYC).", "Our DFT code, r²SCAN single point with band energies, 3 runs (5 atoms): from 4 s (121 k-points, bands at 4 k-points) to 13 s (200 k-points, bands at 104 k-points) on 4 vCPUs (AMD EPYC), summing to 25 s.", "Our DFT code, HSE06 single point with band energies (5 atoms, 121 k-points, bands at 4 k-points): 66 s on 16 vCPUs (AMD EPYC).", "Our DFT code, r²SCAN DFPT Γ-point phonons, permittivity and Born charges with their ground state (5 atoms, 338 k-points, further k-points of its own for the field's response): 59 s on 16 vCPUs (AMD EPYC).", "pydefect, finite-size charge corrections, 24 runs: 2 to 4 s each on 4 vCPUs (Intel Xeon), summing to 57 s.", "Its runs, timed or not, include those on the perfect crystal, and any on an element, but not those behind its hull of competing phases."]}}